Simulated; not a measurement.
{"formula": "Co5Si3", "space_group": "P6_3/mcm", "property": "orbital make-up of the electronic states", "method": {"name": "r²SCAN, with Löwdin's projections of the states", "program": "our DFT code", "known_error": "In our tests on 61 crystals, our DFT code and VASP agreed within 0.05 eV on a centre and 1 point on a share nine times in ten, but another choice of orbitals often changes a share by 10 to 60% of itself, and typically moves a centre by 0.1 eV, or by 0.3 for an early metal's d and 0.7 for a metal's p."}, "notes": ["Our DFT code projects the states on free atoms' orbitals, made orthogonal by Löwdin's method, and our own script averages over energy, so counts and shares are approximate.", "A shell's centre is the mean energy of the middle 80% of its filled states, over all its element's atoms, and its marks are the means around their 10% and 90% points. Its count includes its share of the bonds, so a formally empty shell has one too.", "Energies are from the Fermi level, and states are counted down to −12 eV, or −17 for Si 3p. A shell may have gaps between its marks, so its centre is a mean and needn't be a level. Weight in a distant band can pull a mark far out, and the centre too.", "Densities of states are of both spins, and are converged to about 5%, except beside narrow peaks and in dips. Those at the Fermi level are averaged over about 0.1 eV, so beside a steep edge they take in its tail.", "The rest of the states lies in shells that aren't named, such as most elements' outer s, or in no orbital, as between the atoms. Most metals' empty p shells aren't projected on, so their neighbours' counts and shares take in part of that weight.", "The remaining notes are on the crystal's structure and ground state.", "r²SCAN puts the magnetic metals Cr, Fe and Co too low in energy beside many of their compounds, so one that has been made can seem unstable, most of all where that element is among its competing phases.", "r²SCAN can give a metal moments that are too large, or that the real one lacks, and can choose the wrong order."], "caution": "The crystal's structure or ground state is in some doubt; see the notes after the results.", "values": {"filled_shells": {"Co 3d": {"electrons_per_atom": 8.0, "centre_eV": -2.59, "lower_mark_eV": -5.0, "upper_mark_eV": -0.9}, "Si 3p": {"electrons_per_atom": 3.0, "centre_eV": -5.2, "lower_mark_eV": -8.9, "upper_mark_eV": -2.3}}, "states_at_the_fermi_level_per_eV_per_atom": 0.59, "mean_states_per_eV_per_atom_in_ranges_from_the_fermi_level": {"−1.5 to 0 eV": 0.8, "−0.3 to 0 eV": 0.65, "0 to 0.3 eV": 0.54, "0 to 1.5 eV": 0.53}, "shares_at_the_fermi_level_percent": {"Co 3d": 88, "Si 3p": 8, "the rest": 4}, "states_at_the_fermi_level_per_eV_per_atom_of_its_element": {"Co 3d": 0.82, "Si 3p": 0.13}}, "structure": {"cell": {"a": 6.606, "c": 4.627}, "sites": [["Co", "4d", "1/3", "2/3", 0], ["Co", "6g", 0.2548, 0, 0.25], ["Si", "6g", 0.6092, 0, 0.25]], "relaxed_in": "r²SCAN", "starting_structure": "a calculated one from the Alexandria database"}, "ground_state": {"method": "r²SCAN", "program": "our DFT code", "energy_above_hull_meV_per_atom": 47, "magnetic_order": "ferromagnetic"}, "notes_on_the_results": {"notes": ["Within 1.5 eV of the Fermi level the density of states, per eV and atom and averaged over about 0.1 eV, is highest (1.63) at the lower end of that range. Within 1.5 eV of the Fermi level it is lowest (0.28) at +1.25 eV.", "The remaining notes are on the crystal's structure and ground state.", "Another structure of this formula, one built by analogy in space group Pbam, lies 41 meV per atom below the crystal."]}, "run_times": {"this_property": ["Our DFT code, r²SCAN single point with density of states (16 atoms, 288 k-points, 2,016-point k-mesh for the density of states, spin-polarised): 54 s on 16 vCPUs (AMD EPYC)."]}}